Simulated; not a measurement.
{"formula": "Nb3FeB7", "space_group": "Cmcm", "property": "Bader charges", "method": {"name": "r²SCAN, with Bader's analysis of the density", "program": "our DFT code", "known_error": "In our tests on over 100 crystals, our DFT code's and VASP's mean charges of an element differed by 0.01 e in the median, and by about 0.3 e at most, in perchlorates, where our DFT code's match a calculation with all the electrons."}, "notes": ["Sites are numbered by element in the order of the structure's list, and are given only where an element's atoms differ by 0.05 e or more.", "A Bader charge is not an oxidation state: in a salt it's usually smaller, and in an alloy it also counts how the atoms share the space.", "Our own script averages the atoms' charges, and gives any maximum of the density on a bond between two like atoms of a non-metal or metalloid to those atoms.", "Electrons between the atoms, as in an electride, count as an atom's unless the density has a maximum there.", "The remaining notes are on the crystal's structure and ground state.", "r²SCAN puts the magnetic metals Cr, Fe and Co too low in energy beside many of their compounds, so one that has been made can seem unstable, most of all where that element is among its competing phases."], "values": {"mean_charges_e": {"Nb": 1.43, "Fe": 0.34, "B": -0.66}, "charges_of_unlike_sites_e": {"Nb1": 1.36, "Nb2": 1.46, "B1": -0.88, "B2": -0.72, "B3": -0.56, "B4": -0.59}, "mean_basin_volumes_Å3": {"Nb": 11.8, "Fe": 8.7, "B": 7.9}}, "structure": {"cell": {"a": 3.166, "b": 14.317, "c": 8.772}, "sites": [["Nb", "4c", 0, 0.2479, 0.25], ["Nb", "8f", 0, 0.1067, 0.5542], ["Fe", "4c", 0, 0.0491, 0.25], ["B", "4c", 0, 0.4342, 0.25], ["B", "8f", 0, 0.2728, 0.533], ["B", "8f", 0, 0.3681, 0.6513], ["B", "8f", 0, 0.485, 0.5945]], "relaxed_in": "r²SCAN", "starting_structure": "a calculated one from the Alexandria database"}, "ground_state": {"method": "r²SCAN", "program": "our DFT code", "energy_above_hull_meV_per_atom": 22, "magnetic_order": "none"}, "run_times": {"this_property": ["Our DFT code, r²SCAN single point with Bader charges (22 atoms, 480 k-points): 28 s on 16 vCPUs (AMD EPYC)."]}}